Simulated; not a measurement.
{"property": "capture of carriers at a defect's level", "host": "3C-SiC", "formula": "SiC", "space_group": "F-43m", "defect": "Mn on a site of Si", "symbol": "Mn_Si", "level": "(-1/-2)", "series": ["Capture at the levels of Mn_Si in 3C-SiC", "Capture at the (-1/-2) level of Mn_Si in 3C-SiC, alone and with a neighbouring defect", "Capture at the (-1/-2) level of defects on a site of Si in 3C-SiC", "Capture at the (-1/-2) level of Mn on a group-IV site, in several hosts"], "method": "Every value is calculated by DFT, and not measured, in our plane-wave PAW DFT code. Each is under its method's name: the screened hybrid HSE06; DD-r²SCAN, which is r²SCAN with a share of 1/ε∞ = 0.153 of unscreened exact exchange; the middle-range hybrid HISS; or plain r²SCAN, whose gap is too narrow. The cell has 216 sites, on r²SCAN's lattice, with a shifted 2×2×2 k-mesh and smooth cutoffs centred on 390 eV (HSE06 and HISS) and 480 eV (DD-r²SCAN and r²SCAN). Each charge's start came from a search of many sites, shapes and spins in r²SCAN and HSE06. HSE06 relaxed those starts. To find two states that a downhill path joins, one charge's structure is then given the other charge and relaxed. Each method relaxed both states at those spins, and followed each along the line through the minima, with closed shells kept unpolarised. Lower electronic states were searched for at both minima's structures, and not at the other points. The points take a looser SCF tolerance than the default, which moved a test's energy by under 0.2 meV. Where the carrier leaves its orbital on the defect, the difference of the two curves is extended as a straight line. Levels have Kumagai and Oba's correction (Phys. Rev. B 89, 195205), and count from that method's own band edges. The ions beyond the cell are added, as a second vibration that a point charge displaces, to the relaxation energies, Huang–Rhys factors, light, barriers and cross-sections. Cross-sections follow Alkauskas, Yan and Van de Walle (Phys. Rev. B 90, 075202), on each method's anharmonic curves. All take HSE06's electron–phonon coupling with the bands within 26 meV of the edge, uncorrected for the cell's charge, and a point charge's Sommerfeld factor at HSE06's harmonic mean mass. That analysis is by our own code. There is no spin–orbit coupling, dispersion term, vibrational entropy or narrowing of the gap by vibrations.", "lab_check": {"result": "This kind missed most of the marks that were set before it was compared with measurements. Only its levels passed. The figures are HSE06's, mostly for Si, Ge and GaN, and no gate oxide or silicon nitride was checked.", "levels": "Passed in HSE06 and DD-r²SCAN, and missed in the other two. 55 of 57 were found, and missed by 0.13 eV on average (10% of the gap), and by up to 0.67. DD-r²SCAN's missed by 0.13, HISS's by 0.18 and r²SCAN's by 0.28. Differences within a host missed by 0.14 eV, which is 90% of their mean size, though those over 0.2 eV had the right sign in 93% of pairs. The only three in oxides (Ga₂O₃ and ZnO) were all about 0.4 eV too shallow (34 to 71% of their depth). HSE06's gaps of GaN and AlN are 8% too narrow, and the other hybrids' 5 to 16% too wide. Oxides' gaps may be further off.", "relaxation_energies": "Missed. 20 were too large by 0.17 eV on average (53% of the measured mean), as an offset and not a factor, and the other hybrids' were larger still. In GaN about 0.07 eV of that comes from how the measured ones are defined. Changes within a host were good to 28%, and those over 0.1 eV had the right sign in 96% of pairs. Ten phonon energies were 37% too low, largely as they leave out the ions beyond the cell.", "light": "Missed. All 16 energies were too low, by 0.45 eV on average (17%; DD-r²SCAN's missed by 12% and HISS's by 11%) and by up to 1.3 in ZnO, though changes over 0.2 eV within a host all had the right sign. Ten widths in GaN were within 11% on average, but their order was unreliable.", "cross_sections": "Missed badly. 30 of 44 got a value. The 16 that release under three times their relaxation energy were off by a median factor of 10, and by up to 10⁵. The other 14 were off by a median factor of about 6,000, and by up to 10¹⁰ or more, nearly all too low, as were all 7 at attractive centres.", "barriers": "Missed. The cross-sections' own had a value for only 11, which missed by 0.02 eV on average, or as much as their size. Of the 16 classical barriers on the curves, 8 were under 0.1 eV, and the rest were 0.12 to 2.3 eV. So a high barrier or a small cross-section here doesn't show that the real capture is slow."}, "known_error": "A random sample, of 69 levels of 25 defects, was repeated in HSE06 in a cell about twice as large, at one k-point. In gaps over 2 eV the levels moved by 0.3% of the gap on average, the relaxation energies by 1.5% of their mean and the barriers by 5% of theirs. In narrower gaps those were 1.3%, 7% and 27%, the last mostly in a few cases. Cross-sections typically moved under twofold, but at worst by over 10⁵ (in Ge). By the later, fuller set of those repeats, about one in nine distances between the minima, and one in seven Huang–Rhys factors, moved by 10% or more. Searching 26 crossings in all coordinates changed their barriers by about 20% of their mean, and lowered 5 by over 0.1 eV. In a small cell, VASP's HSE06 repeated 172 sums of the two relaxation energies to 0.3% of their mean in the wider gaps, and to 0.5% in the narrower. In one more it ended in another electronic state, and was 55% higher. A barrier that rests on an extended curve is rough. Searching 47 defects again, with three times the random moves, found a state that was over 0.1 eV lower at 5 of their 154 stable charges (3%), all in oxides.", "definitions": "Q is the mass-weighted distance along the straight line from the higher charge's minimum (x = 0) to the lower's (x = 1). A charge's relaxation energy is its energy at the other's structure above its own minimum. Its phonon energy is from the cell's curvature along Q about that minimum, and its Huang–Rhys factor counts the phonons in its relaxation. A barrier on the curves is the least classical energy at which the two states meet, with the carrier at its band's edge. Tunnelling or a crossing off the line can make a real activation energy far lower, and a repulsive centre's field adds to it. Marcus's is (released − λ)²/4λ, for the mean relaxation energy λ, where the two are within twofold. A capture is inverted if it releases more than the final charge's relaxation energy. Light's energies are vertical ones, between the level and that band's edge. They're given where they lie in the gap and both charges keep the carrier on the defect, and don't show that it glows. A width is at half height, for a Gaussian. It takes one vibration along the line for all those in the cell, and so is narrower than they would give wherever soft and stiff ones both take part. A cross-section is for direct capture by many phonons alone, into one final structure, and is the coefficient over √(3kT/m), with the density-of-states mass. It leaves out capture through excited or hydrogen-like states, other vibrations, Auger capture and light, so a real one can be far larger. The carrier is taken to be in its band, though many oxides trap holes by themselves. A host's atom between the sites, with an empty site beside it, has sometimes just swung aside by about 1 Å, with its bonds whole. A small v is a vacancy.", "notes_with_values_in_HSE06_unless_they_name_another_method": ["Some of these results are doubtful; see the notes after them."], "band_gap_eV": {"HSE06": 2.23, "DD-r²SCAN": 2.6, "HISS": 2.75, "r²SCAN": 1.72}, "level_above_valence_band_eV": {"HSE06": 2.14, "DD-r²SCAN": 2.28, "HISS": 2.27, "r²SCAN": 1.97}, "distance_between_the_minima_u½Å": {"HSE06": 0.79, "DD-r²SCAN": 0.77, "HISS": 0.69, "r²SCAN": 0.71}, "longest_move_of_an_atom_Å": {"HSE06": 0.07, "DD-r²SCAN": 0.07, "HISS": 0.08, "r²SCAN": 0.06}, "part_of_each_relaxation_energy_from_ions_beyond_the_cell_eV": 0.08, "states": [{"charge": -1, "net_spin_μB": 4, "structure_in_HSE06": "One Mn lies on a 4-fold site of Si, with 4 C at 2.01 Å.", "relaxation_energy_eV": {"HSE06": 0.34, "DD-r²SCAN": 0.33, "HISS": 0.34, "r²SCAN": 0.28}, "phonon_energy_meV": {"HSE06": 59, "DD-r²SCAN": 60, "HISS": 70, "r²SCAN": 58}, "Huang_Rhys_factor": {"HSE06": 5.0, "DD-r²SCAN": 4.8, "HISS": 4.4, "r²SCAN": 4.2}}, {"charge": -2, "net_spin_μB": 5, "structure_in_HSE06": "One Mn lies on a 4-fold site of Si, with 4 C at 2.06 Å.", "relaxation_energy_eV": {"HSE06": 0.36, "DD-r²SCAN": 0.36, "HISS": 0.38, "r²SCAN": 0.28}, "phonon_energy_meV": {"HSE06": 62, "DD-r²SCAN": 63, "HISS": 74, "r²SCAN": 59}, "Huang_Rhys_factor": {"HSE06": 5.2, "DD-r²SCAN": 5.1, "HISS": 4.8, "r²SCAN": 4.1}}], "electron_capture": {"reaction": "Mn_Si(-1) + e⁻ → Mn_Si(-2)", "centre": "repulsive", "energy_released_eV": {"HSE06": 0.09, "DD-r²SCAN": 0.32, "HISS": 0.48, "r²SCAN": -0.25}, "barrier_on_the_curves_eV": {"HSE06": 0.05, "DD-r²SCAN": 0.0, "HISS": 0.01}, "Marcus's_barrier_eV": {"HSE06": 0.05, "DD-r²SCAN": 0.0, "HISS": 0.01, "r²SCAN": 0.25}, "emitted_light_eV": {"HISS": 0.1}, "absorbed_light_that_frees_the_carrier_eV": {"HSE06": 0.43, "DD-r²SCAN": 0.65, "HISS": 0.82}, "no_cross_section": "No usable electron–phonon coupling was obtained."}, "hole_capture": {"reaction": "Mn_Si(-2) + h⁺ → Mn_Si(-1)", "centre": "attractive", "energy_released_eV": {"HSE06": 2.14, "DD-r²SCAN": 2.28, "HISS": 2.27, "r²SCAN": 1.97}, "barrier_rests_on_an_extended_curve_in": "HSE06, DD-r²SCAN, HISS and r²SCAN", "barrier_on_the_curves_eV": {"HSE06": "over 2.5", "DD-r²SCAN": "over 2.5", "HISS": "over 2.5", "r²SCAN": "over 2.5"}, "Marcus's_barrier_eV": {"HSE06": 2.3, "DD-r²SCAN": "over 2.5", "HISS": "over 2.5", "r²SCAN": "over 2.5"}, "emitted_light_eV": {"HSE06": 1.8, "DD-r²SCAN": 1.95, "HISS": 1.93, "r²SCAN": 1.68}, "its_width_at_0_K_eV": {"HSE06": 0.37, "HISS": 0.36, "r²SCAN": 0.34}, "absorbed_light_that_frees_the_carrier_eV": {"HISS": 2.66}, "doubts_on_the_cross_section": "In HSE06 the capture releases over three times its relaxation energy, where one vibration gives far too little, and other routes usually take over. An attractive centre often captures much faster through its hydrogen-like states.", "direct_multiphonon_cross_section_at_300_K_cm²": {"HSE06": "under 1e-24", "DD-r²SCAN": "under 1e-24", "HISS": "under 1e-24", "r²SCAN": 1.3e-24}, "in_HSE06": {"coupling_eV_per_u½Å": 0.018, "coupling_taken_at": "Mn_Si(-1)", "Sommerfeld_factor_at_300_K": 22.0}}, "agreement_between_methods": {"the_level_lies": {"in the gap's upper half": "HSE06, DD-r²SCAN and HISS", "outside the gap": "r²SCAN"}, "the_lower_barrier_on_the_curves_is": {"the electron's": "HSE06, DD-r²SCAN, HISS and r²SCAN"}, "the_electron's_capture_is": {"not inverted": "HSE06, DD-r²SCAN and r²SCAN", "inverted": "HISS"}, "the_hole's_capture_is": {"inverted": "HSE06, DD-r²SCAN, HISS and r²SCAN"}, "range_of_λ_among_the_hybrids_as_percent_of_its_mean": 5}, "atoms_in_HSE06": {"orbital_that_takes_the_carrier": "By Löwdin's projections at x = 0.5 and one k-point, which can make like atoms differ, it has 30% on Mn1 (mostly d), 11% on C4 (mostly p), 11% on C2 (mostly p), 10% on C3 (mostly p) and 10% on C1 (mostly p), and 3% on the half of the atoms that is furthest from the defect.", "bonds_and_near_distances_that_change_most_Å_from_-1_to_-2": ["C1–Mn1 2.013 → 2.065", "C2–Mn1 2.013 → 2.065", "C3–Mn1 2.014 → 2.064", "C4–Mn1 2.014 → 2.064", "Si2–C2 1.857 → 1.818", "Si1–C1 1.857 → 1.818"], "columns": "atom | place at x = 0, in Å from the defect's middle | move to x = 1, in Å | moments at x = 0 and 1, in μB | Bader charges likewise", "nearest_atoms": ["Mn1 | 0.00 0.00 0.00 | 0.00 0.00 0.00 | 3.61 4.11 | 1.26 1.17", "C1 | 1.12 -1.18 -1.18 | 0.07 -0.01 -0.01 | 0.00 0.06 | -2.63 -2.76", "C2 | -1.12 -1.18 1.18 | -0.07 -0.01 0.01 | 0.00 0.06 | -2.63 -2.76", "C3 | -1.13 1.18 -1.18 | -0.07 0.01 -0.01 | 0.01 0.06 | -2.63 -2.76", "C4 | 1.13 1.18 1.18 | 0.07 0.01 0.01 | 0.01 0.06 | -2.63 -2.76", "Si1 | 2.16 -0.01 -2.19 | 0.02 -0.01 0.01 | 0.02 0.03 | 2.85 2.86", "Si2 | -2.16 -0.01 2.19 | -0.02 -0.01 -0.01 | 0.02 0.03 | 2.85 2.86"]}, "curves_in_HSE06": {"columns": "x | Q in u½Å | the cell's energy in eV above its own minimum, of Mn_Si(-1) | of Mn_Si(-2). Brackets mark a point that the curve leaves out, as one charge's electrons are changing their state there or before it, and a dash one that wasn't obtained.", "points": ["-3.18 | -2.50 | 2.595 | –", "-2.33 | -1.83 | 1.398 | –", "-1.52 | -1.20 | 0.600 | (1.555)", "-0.74 | -0.58 | 0.140 | 0.823", "0.00 | 0.00 | 0.000 | 0.279", "0.25 | 0.20 | 0.016 | 0.157", "0.50 | 0.39 | 0.065 | 0.070", "0.75 | 0.59 | 0.145 | 0.018", "1.00 | 0.79 | 0.258 | 0.000", "1.70 | 1.34 | (0.625) | 0.142", "2.44 | 1.92 | – | 0.604", "3.19 | 2.50 | – | 1.403", "3.96 | 3.12 | – | 2.603"]}, "host_crystal": {"primitive_cell_Å": ["2.1783 -2.1783 0.0000", "-2.1783 0.0000 -2.1783", "2.1783 2.1783 0.0000"], "supercell_matrix": [[-3, 0, 3], [-3, 0, -3], [-3, -6, -3]], "nearest_image_Å": 13.1, "means_over_directions_in_r²SCAN": {"optical_permittivity": 6.55, "static_permittivity": 9.86, "mean_longitudinal_optical_phonon_meV": 121}, "masses_of_one_band_and_valley_in_HSE06": {"electron": {"density_of_states": 0.32, "harmonic_mean": 0.28}, "hole": {"density_of_states": 1.7, "harmonic_mean": 0.46}}}, "notes_on_the_results": {"notes_with_values_in_HSE06_unless_they_name_another_method": ["In DD-r²SCAN the carrier changes its orbital on the defect between the minima. The curves keep to one orbital, so barriers beyond that change are less sure.", "In r²SCAN the level lies outside the gap, so one of the two charges would give up its carrier to a band."]}, "run_times": ["HSE06 relaxation and search for lower electronic states in our DFT code, 3 runs (216 atoms): 54 to 71 s each on one H100.", "HSE06 in our DFT code: both charges' relaxations, the points of both curves, and the searches for lower electronic states (216 atoms): 471 s on one H100.", "HSE06 relaxation of the perfect supercell, and band edges in the primitive cell, in our DFT code (216 atoms): 14 s on one H200.", "HSE06 electron–phonon couplings with the band edges in our DFT code (216 atoms): 112 s on one H100.", "DD-r²SCAN in our DFT code: both charges' relaxations, the points of both curves, and the searches for lower electronic states (216 atoms): 710 s on one H100.", "DD-r²SCAN relaxation of the perfect supercell, and band edges in the primitive cell, in our DFT code (216 atoms): 14 s on one H200.", "HISS in our DFT code: both charges' relaxations, the points of both curves, and the searches for lower electronic states (216 atoms): 574 s on one H100.", "HISS relaxation of the perfect supercell, and band edges in the primitive cell, in our DFT code (216 atoms): 27 s on one H200.", "r²SCAN in our DFT code: both charges' relaxations, the points of both curves, and the searches for lower electronic states (216 atoms): 1,960 s on 32 vCPUs (AMD EPYC 9755).", "r²SCAN relaxation of the perfect supercell, and band edges in the primitive cell, in our DFT code (216 atoms): 96 s on 32 vCPUs (Intel Xeon)."]}